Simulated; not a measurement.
{"formula": "CsGd2Ag3Te5", "space_group": "Cmcm", "property": "altermagnetism and spin splitting", "method": {"name": "r²SCAN+rVV10", "program": "dft", "known_error": "Its classing of a given order agreed with a second analysis for all 137 antiferromagnets in our tests, so it is as sure as the calculated order and structure."}, "notes": ["These values belong to the calculated collinear order, which may well not be the real one, and another order would have others.", "The values leave out spin–orbit coupling.", "The remaining notes are on the crystal's structure and ground state.", "The gap in r²SCAN+rVV10 is typically 20 to 30% too narrow, by our tests.", "With spin–orbit coupling a gap in r²SCAN+rVV10 is usually too narrow, so it needn't be nearer the real one than the gap without.", "r²SCAN+rVV10 can choose the wrong magnetic order, or give one to a crystal that really has none."], "caution": "The crystal's structure or ground state is in some doubt; see the notes after the results.", "values": {"is_altermagnet": false, "largest_spin_moment_within_a_sphere_μB": 7.02, "best_other_order_less_best_altermagnet_meV_per_magnetic_atom": -1.5}, "structure": {"cell": {"a": 4.556, "b": 16.175, "c": 18.611}, "sites": [["Cs", "4c", 0, 0.0573, 0.25], ["Ag", "4c", 0, 0.3407, 0.25], ["Ag", "8f", 0, 0.4169, 0.5317], ["Gd", "8f", 0, 0.1922, 0.594], ["Te", "4c", 0, 0.7442, 0.25], ["Te", "8f", 0, 0.1749, 0.0719], ["Te", "8f", 0, 0.4372, 0.1197]], "relaxed_in": "r²SCAN+rVV10", "starting_structure": "a measured one from the Crystallography Open Database"}, "ground_state": {"method": "r²SCAN+rVV10", "program": "dft", "energy_above_hull_meV_per_atom": 0, "magnetic_order": "antiferromagnetic"}, "notes_on_the_results": {"notes": ["In the calculated order, spins are parallel out to 4.56 Å, and opposed in all of the Gd–Gd pairs at 4.58 Å and in all at 5.81 Å. The real crystal's pattern can be another.", "It isn't an altermagnet, since a translation takes one spin's atoms to the other's, which makes the two spins' bands the same at every k-point. Of the orders that were searched, the best altermagnet lies 1.5 meV per Gd higher. That compares the best order of each sort on the structure and k-points of the search's rougher runs, and so leaves out what each gains by relaxing.", "The remaining notes are on the crystal's structure and ground state.", "The ground state's band edges weren't searched for again with spin–orbit coupling, so its gap with that may be too wide."]}}